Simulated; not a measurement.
{"formula": "HgZnTe2", "space_group": "R3m", "property": "band gap", "method": {"name": "HSE06, without phonons or spin–orbit coupling, but for the values that name the coupling", "program": "dft", "known_error": "In our tests on 27 semiconductors to which it gave under 1 eV, HSE06 missed the measured gap by 0.2 eV on average."}, "notes": ["The change that spin–orbit coupling makes to the gap is from HSE06 made self-consistent with it.", "In our tests on 16 gaps under 4 eV, HSE06 with the coupling was 0.2 eV narrower than measured on average, and it can be 1 eV narrower in an ionic crystal.", "The remaining notes are on the crystal's structure and ground state.", "The ground state's two gaps alone don't show whether spin–orbit coupling has inverted the bands."], "structure": {"cell": {"a": 4.449, "c": 21.911}, "sites": [["Hg", "3a", 0, 0, 0], ["Zn", "3a", 0, 0, 0.4967], ["Te", "3a", 0, 0, 0.1277], ["Te", "3a", 0, 0, 0.6167]], "relaxed_in": "r²SCAN+rVV10", "starting_structure": "a calculated one from the Alexandria database"}, "values": {"band_gap_eV": 0.85, "gap_type": "direct", "valence_top_at": "Γ", "conduction_bottom_at": "Γ", "least_direct_gap_eV": 0.85, "band_gap_with_spin_orbit_eV": 0.54, "least_direct_gap_with_spin_orbit_eV": 0.54}, "ground_state": {"method": "r²SCAN+rVV10", "program": "dft", "energy_above_hull_meV_per_atom": 22, "band_gap_eV": 0.4, "band_gap_with_spin_orbit_eV": 0.14, "magnetic_order": "none"}, "notes_on_the_results": {"notes": ["The remaining notes are on the crystal's structure and ground state.", "Another structure of this formula, one built by analogy in space group I-42d, lies 19 meV per atom below the crystal."]}, "run_times": {"this_property": ["HSE06 single point with band energies (4 atoms, 108 k-points, bands at 1 k-point): 11 s on 16 vCPUs (AMD EPYC).", "HSE06+SOC single point (4 atoms, 108 k-points): 66 s on 16 vCPUs (AMD EPYC).", "HSE06+SOC single point with band energies (4 atoms, 108 k-points, bands at 3 k-points): 2.6 min on 16 vCPUs (AMD EPYC).", "Together these used 62 vCPU-minutes."]}}